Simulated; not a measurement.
{"formula": "Mn3ZnGa2", "space_group": "P4/mmm", "property": "electric field gradients and quadrupole couplings", "method": {"name": "r²SCAN", "program": "dft", "known_error": "In our tests on 74 crystals, none a known magnet or with a U, 83 quadrupole couplings lay typically 10% from the measured ones, but small ones can be far off, and in four salts with nearly degenerate d orbitals Fe's Mössbauer splittings were mostly 1.6 to 3 times too large."}, "notes": ["The gradients are for atoms at rest. Vzz is the tensor's principal value of largest size. A coupling is the size of eQVzz/h, for the isotope's tabulated quadrupole moment Q (Stone, IAEA, INDC(NDS)-0833, 2021). A site's number counts its element's sites in the structure's order.", "The gradients are those of the magnetic state, whose order, uneven filling of the orbitals or slight distortion can give a site a gradient or an asymmetry that the structure's symmetry forbids. Where it makes a site's atoms differ, the largest is given. An NQR line leaves out the hyperfine field of that order, which would split it.", "The remaining notes are on the crystal's structure and ground state.", "r²SCAN can give a metal moments that are too large, or that the real one lacks, and can choose the wrong order.", "r²SCAN's large moments on Mn made several metals' volumes over 5% too large in our tests."], "caution": "Some of these results are doubtful; see the notes after them.", "structure": {"cell": {"a": 2.796, "c": 10.811}, "sites": [["Mn", "1a", 0, 0, 0], ["Mn", "2g", 0, 0, 0.3331], ["Zn", "1d", 0.5, 0.5, 0.5], ["Ga", "2h", 0.5, 0.5, 0.1674]], "relaxed_in": "r²SCAN", "starting_structure": "a calculated one from the Alexandria database"}, "values": {"sites": {"Mn1": {"Vzz_1e21_V_per_m2": 5.54, "asymmetry": 0.0, "isotope": "55Mn", "quadrupole_coupling_size_MHz": 44.2, "highest_NQR_line_MHz": 13.3}, "Mn2": {"Vzz_1e21_V_per_m2": 4.29, "asymmetry": 0.0, "isotope": "55Mn", "quadrupole_coupling_size_MHz": 34.2, "highest_NQR_line_MHz": 10.3}, "Zn": {"Vzz_1e21_V_per_m2": -2.56, "asymmetry": 0.0, "isotope": "67Zn", "quadrupole_coupling_size_MHz": 7.57, "highest_NQR_line_MHz": 2.27}, "Ga": {"Vzz_1e21_V_per_m2": -2.93, "asymmetry": 0.0, "Vzz_axis": "along c", "isotope": "69Ga", "quadrupole_coupling_size_MHz": 12.1, "highest_NQR_line_MHz": 6.07}}}, "ground_state": {"method": "r²SCAN", "program": "dft", "energy_above_hull_meV_per_atom": 26, "magnetic_order": "ferrimagnetic"}, "notes_on_the_results": {"notes": ["By Löwdin's projections, Ga's p orbital along the axis of Vzz holds 1.02 electrons, and the two across it 0.83 each on average. These counts move charge from anions to cations, so they compare only between sites with like neighbours, and to about 0.03 electron. In our tests an imbalance of under 0.2 electron followed the gradient poorly.", "At Mn1, Mn2 and Zn, a coarser mesh of k-points may change the gradient by up to a quarter, or by 0.04 × 10²¹ V/m² where it is small.", "The remaining notes are on the crystal's structure and ground state.", "Against the structure on which the magnetic orders were first compared, the lowest one's relaxation strains the crystal by up to 3.5%."]}, "run_times": {"this_property": ["r²SCAN single point with electric field gradients, 2 runs (6 atoms, spin-polarised): 27 s (2,048 k-points) and 58 s (4,500 k-points) on 16 vCPUs (AMD EPYC).", "r²SCAN single point (6 atoms, 1,296 k-points, spin-polarised): 49 s on 4 vCPUs (AMD EPYC).", "Together these used 26 vCPU-minutes."]}}